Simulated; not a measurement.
{"material": "amorphous SiO₂/largely crystalline HfO₂ with an oxide layer of V", "family": "dipole layers between amorphous silica and largely crystalline hafnia", "design": {"dopant": "V", "codopant": null, "share": 50}, "added_cations_1e14_per_cm2": {"V": 7.26}, "method": "Learned potentials made this structure. NEP89 quenched the two films, and PET-MAD relaxed them, and then, with every mass set to 25 u, melted the middle of the stack at 5000 K, held it at 3200 K for 4.5 ps, cooled it to 1400 K in 9 ps and then to 100 K, and relaxed it. r²SCAN at 500 eV (PAW, Γ point, dipole correction) then relaxed it for up to 12 steps, towards 0.12 eV/Å. Atoms tagged 0 stayed where the potentials put them, and those tagged 2 moved as one body. The undoped stacks' and crystalline oxides' values were calculated beforehand in the DFT code, with the same PAW files. A threshold shift is the vacuum step of a blank, which is the same stack with a layer of HfO₂, less this stack's.", "check_against_measurements": "This method missed its check: for six elements, differences between mean shifts were 0.32 V off, where 0.25 was allowed and predicting no change gives 0.44. That supports a large change's direction, and not its size. The other quantities are unchecked. No measured shift was compared for V.", "limits": "There is no silicon channel, gate metal or fixed charge, and the layer was put at the interface by hand. The potentials have no explicit long-range electrostatics. PET-MAD's energies favour large dipoles more than r²SCAN's do, so it probably exaggerates differences between layers. The slab's free faces can set its gap. The melt's height is fixed by an assumed volume for each oxide, which the added thickness mostly repeats.", "note": "This is one small glass. Its step scatters from glass to glass by 0.6 to 1.2 V, depending on the layer, so only the mean of many is a prediction. A state's shares are as the DFT code divides it among the atoms, and another division would give other shares.", "zero_of_the_shifts": "The blank only adds HfO₂ to HfO₂, which should shift nothing, yet its vacuum step lies 0.26 ± 0.05 V from that of the stack with no layer, for an unknown cause. So the zero of these shifts is unsure by about that much, and those from the blank were mostly more negative than the measured ones.", "threshold_shift_of_all_cells_V": {"mean": -0.254, "standard_error": 0.067, "cells": 125, "mean_from_the_stack_with_no_layer": 0.003}, "r2SCAN": {"vacuum_step_hafnia_less_silica_eV": 0.192, "slab_gap_eV": 1.124, "highest_filled_state_shares": {"Si": 0.0, "O": 0.96, "Hf": 0.04, "V": 0.0}, "lowest_empty_state_shares": {"Si": 0.01, "O": 0.24, "Hf": 0.01, "V": 0.74}, "threshold_shift_V": -1.7, "largest_force_left_eV_per_angstrom": 0.082, "dopants": {"V": {"effective_coordination_number": 3.74, "oxygen_bond_angstrom": 1.712, "share_of_its_oxygens_on_Si": 0.33, "share_of_its_oxygens_on_Hf": 0.57}}, "Si_O_Si_bridges": 38, "oxygens_on_one_Si": 20, "O_O_bonds": 0}, "structure_from_the_learned_potentials": {"cell_angstrom": [10.5, 10.5, 30.0], "elements": "Si O O O O O O Si O Si O O Si O Si Si O O O O O O O Si O Si Si Si O Si O O Si O Si O O O Si Si O O O O O O Si Si O O O O O O Si Si O O O O O Si Si O O O O Si O Si O Si O Hf Hf O Hf Hf Hf O O Hf Hf O O Hf Hf O Hf O O O O O O O Hf O Hf Hf O O O Hf O O O O O O Hf O O Hf O O O Hf O O O Hf O O O Hf O Hf O O O O O O O Hf Hf O Hf Hf O O O O O O O O V V O O O O V V O O O O O O V O O O V O O V O V", "tags": "0001010101010001011001101010100111000001011010011110001100101100101111101222212122212212112121222111122122112211111112222221122111212121122121111111111111111111111111111111", "positions_angstrom": [[4.192, 7.309, 6.252], [10.113, 2.678, 6.928], [5.676, 0.878, 5.13], [1.822, 1.882, 10.914], [7.445, 2.252, 6.636], [4.223, 4.873, 12.157], [2.158, 2.069, 6.407], [4.739, 9.252, 11.667], [2.629, 6.923, 6.025], [7.713, 5.031, 14.015], [1.363, 6.406, 8.353], [2.365, 5.412, 10.545], [7.486, 5.762, 8.587], [6.693, 7.176, 8.474], [5.198, 10.013, 5.949], [8.821, 0.251, 9.696], [8.448, 8.192, 6.386], [7.713, 5.396, 10.134], [9.022, 7.541, 11.263], [10.499, 6.681, 5.985], [5.989, 3.708, 5.262], [3.282, 9.988, 11.547], [1.135, 7.699, 10.627], [3.377, 1.341, 7.202], [4.818, 5.871, 9.699], [1.363, 6.176, 6.725], [7.289, 0.282, 12.411], [5.959, 2.256, 6.013], [8.198, 0.588, 11.112], [1.162, 3.162, 7.088], [6.44, 9.789, 6.971], [2.397, 6.004, 14.399], [1.138, 6.188, 9.933], [10.287, 10.084, 10.098], [8.837, 1.728, 7.233], [5.156, 6.067, 5.893], [8.263, 9.516, 8.789], [6.666, 4.734, 7.633], [5.213, 7.354, 9.09], [8.872, 5.873, 11.167], [4.788, 8.552, 5.346], [4.039, 1.966, 12.308], [3.852, 3.375, 9.938], [4.737, 2.256, 7.113], [8.36, 6.247, 14.88], [1.644, 3.34, 8.644], [6.424, 5.077, 6.039], [4.462, 9.243, 14.607], [5.898, 10.341, 11.744], [6.122, 5.203, 14.023], [8.479, 5.202, 12.571], [8.926, 6.031, 7.903], [8.643, 1.626, 8.841], [3.774, 10.405, 6.619], [7.985, 1.98, 14.523], [8.208, 7.039, 16.268], [4.245, 7.67, 7.85], [7.83, 5.786, 5.538], [5.014, 8.356, 10.348], [1.404, 4.589, 6.402], [0.162, 9.323, 12.678], [3.798, 10.142, 18.264], [8.938, 6.659, 6.393], [8.978, 0.225, 6.621], [7.04, 1.661, 13.239], [2.813, 1.052, 8.7], [10.294, 5.465, 10.492], [2.576, 2.426, 9.589], [1.634, 1.135, 13.56], [3.887, 4.882, 10.594], [9.487, 1.755, 17.927], [8.029, 9.513, 7.178], [3.127, 8.494, 15.163], [9.6, 1.502, 24.443], [4.352, 9.335, 23.342], [0.853, 7.896, 24.866], [6.101, 1.5, 24.444], [9.721, 5.416, 20.724], [9.6, 6.751, 24.442], [4.397, 9.484, 21.164], [2.602, 8.219, 23.05], [7.85, 9.338, 23.345], [2.601, 6.748, 24.439], [4.336, 4.299, 21.223], [0.847, 5.456, 24.809], [0.851, 4.085, 23.34], [6.125, 8.918, 20.184], [7.846, 5.458, 24.815], [2.548, 0.012, 20.74], [0.858, 9.462, 21.122], [7.852, 2.65, 24.869], [0.144, 0.122, 15.836], [6.101, 2.971, 23.054], [2.759, 9.178, 19.103], [7.852, 7.899, 24.87], [4.35, 7.896, 24.868], [7.849, 4.088, 23.343], [1.714, 7.128, 17.062], [0.814, 0.706, 17.684], [4.986, 2.706, 18.544], [7.787, 9.216, 21.262], [2.601, 2.968, 23.048], [4.349, 2.647, 24.868], [1.268, 7.641, 18.969], [7.846, 0.209, 24.818], [9.589, 0.249, 22.858], [7.773, 9.327, 18.764], [6.284, 7.039, 20.289], [0.853, 2.647, 24.867], [2.596, 0.244, 22.857], [2.59, 4.765, 20.291], [0.116, 9.442, 18.464], [0.776, 5.399, 18.895], [4.166, 4.901, 14.123], [9.004, 4.136, 18.989], [5.25, 9.407, 18.188], [8.699, 1.148, 20.222], [0.851, 9.335, 23.341], [9.599, 8.223, 23.054], [6.096, 0.248, 22.858], [0.847, 0.206, 24.81], [4.351, 4.086, 23.341], [2.597, 5.494, 22.856], [4.106, 0.909, 19.282], [6.0, 3.874, 16.978], [6.101, 6.748, 24.442], [6.095, 5.497, 22.856], [6.091, 5.121, 20.675], [3.224, 3.533, 18.858], [9.968, 7.357, 20.119], [4.351, 0.205, 24.813], [5.032, 5.413, 18.798], [6.102, 8.221, 23.054], [1.458, 1.152, 19.534], [9.588, 5.498, 22.857], [6.955, 10.039, 16.995], [9.418, 9.545, 20.176], [9.6, 2.972, 23.054], [2.601, 1.499, 24.441], [9.639, 9.553, 14.577], [4.35, 5.454, 24.812], [9.348, 6.464, 17.277], [7.956, 4.676, 21.257], [0.808, 4.292, 21.194], [7.645, 0.97, 15.736], [2.84, 0.077, 17.028], [8.043, 3.587, 14.708], [8.386, 8.659, 16.044], [8.204, 2.155, 19.002], [1.878, 7.315, 15.36], [2.588, 6.69, 20.058], [3.788, 3.03, 14.758], [10.412, 3.942, 16.574], [4.722, 8.538, 13.142], [5.545, 5.469, 17.188], [10.354, 8.705, 11.186], [3.945, 0.318, 14.459], [0.77, 3.561, 14.032], [5.7, 9.267, 15.593], [6.543, 3.29, 19.667], [4.757, 1.642, 16.723], [6.87, 1.306, 18.243], [2.767, 1.07, 12.163], [0.374, 7.9, 14.824], [4.318, 5.753, 16.071], [8.023, 9.714, 13.356], [0.662, 2.103, 14.61], [1.78, 2.077, 16.128], [6.798, 6.735, 16.993], [10.02, 4.908, 17.775], [9.511, 1.508, 14.09], [3.501, 1.576, 15.637]]}, "structure_after_r2SCAN": {"cell_angstrom": [10.5, 10.5, 30.0], "elements": "Si O O O O O O Si O Si O O Si O Si Si O O O O O O O Si O Si Si Si O Si O O Si O Si O O O Si Si O O O O O O Si Si O O O O O O Si Si O O O O O Si Si O O O O Si O Si O Si O Hf Hf O Hf Hf Hf O O Hf Hf O O Hf Hf O Hf O O O O O O O Hf O Hf Hf O O O Hf O O O O O O Hf O O Hf O O O Hf O O O Hf O O O Hf O Hf O O O O O O O Hf Hf O Hf Hf O O O O O O O O V V O O O O V V O O O O O O V O O O V O O V O V", "tags": "0001010101010001011001101010100111000001011010011110001100101100101111101222212122212212112121222111122122112211111112222221122111212121122121111111111111111111111111111111", "positions_angstrom": [[4.192, 7.309, 6.252], [10.113, 2.678, 6.928], [5.676, 0.878, 5.13], [1.867, 1.845, 10.928], [7.445, 2.252, 6.636], [4.338, 4.844, 12.166], [2.158, 2.069, 6.407], [4.884, 9.206, 11.696], [2.629, 6.923, 6.025], [7.97, 4.894, 13.998], [1.363, 6.406, 8.353], [2.412, 5.409, 10.576], [7.486, 5.762, 8.587], [6.693, 7.176, 8.474], [5.198, 10.013, 5.949], [8.847, 0.246, 9.69], [8.448, 8.192, 6.386], [7.744, 5.398, 10.13], [9.108, 7.475, 11.303], [10.499, 6.681, 5.985], [5.989, 3.708, 5.262], [3.412, 9.909, 11.58], [1.172, 7.681, 10.604], [3.377, 1.341, 7.202], [4.827, 5.873, 9.698], [1.363, 6.176, 6.725], [7.443, 0.23, 12.437], [5.959, 2.256, 6.013], [8.252, 0.625, 11.099], [1.162, 3.162, 7.088], [6.44, 9.789, 6.971], [2.639, 5.968, 14.412], [1.188, 6.162, 9.933], [10.295, 10.043, 10.088], [8.837, 1.728, 7.233], [5.156, 6.067, 5.893], [8.263, 9.516, 8.789], [6.666, 4.734, 7.633], [5.213, 7.354, 9.09], [8.949, 5.809, 11.142], [4.788, 8.552, 5.346], [4.15, 1.896, 12.25], [3.861, 3.37, 9.942], [4.737, 2.256, 7.113], [8.641, 6.134, 14.805], [1.644, 3.34, 8.644], [6.424, 5.077, 6.039], [4.812, 9.149, 14.614], [6.026, 10.31, 11.806], [6.378, 5.033, 14.018], [8.646, 5.047, 12.514], [8.926, 6.031, 7.903], [8.643, 1.626, 8.841], [3.774, 10.405, 6.619], [8.342, 1.867, 14.495], [8.587, 6.908, 16.212], [4.245, 7.67, 7.85], [7.83, 5.786, 5.538], [5.109, 8.368, 10.334], [1.404, 4.589, 6.402], [0.338, 9.302, 12.648], [4.246, 10.024, 18.221], [8.938, 6.659, 6.393], [8.978, 0.225, 6.621], [7.26, 1.582, 13.32], [2.813, 1.052, 8.7], [10.345, 5.404, 10.424], [2.582, 2.428, 9.596], [1.96, 0.949, 13.637], [3.935, 4.869, 10.623], [9.944, 1.691, 17.927], [8.029, 9.513, 7.178], [3.483, 8.437, 15.216], [10.13, 1.332, 24.374], [4.882, 9.165, 23.273], [1.383, 7.726, 24.798], [6.63, 1.33, 24.375], [10.231, 5.282, 20.669], [10.13, 6.581, 24.373], [4.896, 9.337, 21.087], [3.132, 8.048, 22.981], [8.379, 9.168, 23.277], [3.131, 6.578, 24.37], [4.861, 4.14, 21.146], [1.377, 5.285, 24.74], [1.381, 3.914, 23.272], [6.637, 8.777, 20.152], [8.376, 5.288, 24.747], [3.053, -0.112, 20.699], [1.388, 9.268, 21.044], [8.382, 2.48, 24.8], [0.446, 0.173, 15.829], [6.631, 2.8, 22.985], [3.208, 9.069, 19.042], [8.382, 7.729, 24.801], [4.88, 7.726, 24.799], [8.379, 3.918, 23.275], [2.045, 7.073, 17.033], [1.254, 0.622, 17.69], [5.428, 2.593, 18.494], [8.305, 9.062, 21.206], [3.131, 2.798, 22.98], [4.878, 2.477, 24.799], [1.711, 7.549, 18.988], [8.376, 0.038, 24.749], [10.119, 0.079, 22.79], [8.225, 9.224, 18.729], [6.844, 6.898, 20.234], [1.383, 2.476, 24.798], [3.126, 0.074, 22.788], [3.109, 4.675, 20.254], [0.556, 9.359, 18.427], [1.236, 5.313, 18.828], [4.407, 4.847, 14.152], [9.478, 4.05, 18.908], [5.69, 9.282, 18.155], [9.091, 1.036, 20.191], [1.381, 9.164, 23.272], [10.129, 8.052, 22.985], [6.626, 0.077, 22.789], [1.377, 0.035, 24.742], [4.88, 3.915, 23.272], [3.127, 5.324, 22.788], [4.553, 0.797, 19.231], [6.344, 3.821, 16.949], [6.631, 6.578, 24.374], [6.625, 5.327, 22.787], [6.618, 4.994, 20.636], [3.686, 3.432, 18.788], [10.42, 7.246, 20.079], [4.881, 0.035, 24.745], [5.43, 5.369, 18.795], [6.632, 8.051, 22.986], [1.884, 1.027, 19.537], [10.118, 5.328, 22.788], [7.36, 9.888, 16.998], [9.927, 9.462, 20.175], [10.13, 2.802, 22.985], [3.131, 1.329, 24.372], [9.87, 9.614, 14.587], [4.88, 5.284, 24.744], [9.768, 6.322, 17.152], [8.48, 4.498, 21.188], [1.325, 4.158, 21.115], [8.159, 0.75, 15.665], [3.29, 0.008, 16.997], [8.382, 3.473, 14.71], [8.75, 8.532, 16.002], [8.626, 2.045, 18.964], [2.174, 7.316, 15.351], [3.047, 6.598, 20.046], [4.129, 2.965, 14.743], [10.871, 3.781, 16.53], [4.954, 8.432, 13.131], [5.883, 5.415, 17.171], [10.405, 8.678, 11.198], [4.339, 0.234, 14.444], [1.151, 3.404, 14.01], [6.088, 9.153, 15.546], [7.028, 3.185, 19.562], [5.209, 1.545, 16.666], [7.321, 1.184, 18.158], [2.874, 1.003, 12.12], [0.706, 7.996, 14.819], [4.632, 5.718, 16.072], [8.266, 9.646, 13.285], [0.998, 1.978, 14.66], [2.195, 1.963, 16.11], [7.186, 6.63, 16.971], [10.491, 4.801, 17.7], [9.846, 1.418, 13.966], [3.916, 1.482, 15.615]]}, "run_times": ["melt and quench of 2 cells with the learned potential PET-MAD, 64 runs (172 atoms): 2,081 to 5,936 s each on 4 vCPUs (AMD EPYC, Intel Xeon).", "r²SCAN relaxation, 128 runs (172 atoms): 104 to 733 s each on 16 vCPUs (AMD EPYC, Intel Xeon).", "HSE06 single point, 4 runs (172 atoms): 557 to 805 s each on 16 vCPUs (AMD EPYC)."]}